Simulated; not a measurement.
{"formula": "SrTaRh2", "space_group": "P4/mmm", "property": "relaxed structure and formation energy", "method": {"name": "r²SCAN", "program": "dft", "known_error": "On alloys and other crystals with few anions or none in our tests, it missed measured formation enthalpies by 0.05 eV per atom and volumes by 1.5% on average. Its competing phases and elements may have used any of our builds. Put on one zero, their energies agreed within 0.13 meV per atom in nine of ten, but about one magnetic run in fifty ended in another state."}, "notes": ["A learned potential took the relaxation's first steps, and DFT finished it. No distortion of lower symmetry was looked for, except any that an order of spins or orbitals brings, so the crystal may be unstable against one.", "The values with spin–orbit coupling rest on a further run, with no atom moved. All the others leave it out.", "The hull is built from a list of measured and predicted phases of these elements, in the same method. Most of those were relaxed by a learned potential and then loosely by DFT, which in a few left the potential's cell as it was.", "In our tests the cohesive energies of 22 transition metals missed by 0.4 eV per atom on average, and a compound carries its elements' errors in proportion.", "The states at the Fermi level are averaged over about 0.1 eV.", "Our list of phases has no other structure of this formula, so none was compared."], "values": {"formation_energy_eV_per_atom": -0.386, "energy_above_hull_meV_per_atom": 97, "cohesive_energy_eV_per_atom": 5.54, "band_gap_eV": 0.0, "states_at_fermi_level_per_eV_per_atom": 0.82, "unenhanced_sommerfeld_coefficient_mJ_per_K2_per_mol_of_atoms": 1.92, "density_g_per_cm3": 10.1, "volume_Å3_per_atom": 19.49, "magnetic_order": "none", "formation_energy_with_spin_orbit_eV_per_atom": -0.388, "band_gap_with_spin_orbit_eV": 0.0, "states_at_fermi_level_with_spin_orbit_per_eV_per_atom": 0.82, "dimensions_of_bonding": 3, "is_polar": false, "nearest_neighbours_Å": {"Ta–Rh": 2.68, "Sr–Sr": 3.2}, "neighbours": {"Sr": "4 Sr at 3.20 Å and 8 Rh at 3.28 Å [cuboctahedron]", "Ta": "8 Rh at 2.68 Å and 4 Ta at 3.20 Å", "Rh": "4 Ta at 2.68 Å, 5 Rh (1 at 2.87 and 4 at 3.20 Å) and 4 Sr at 3.28 Å"}, "shortest_distances_of_other_pairs_Å": {"Sr–Ta": 3.82}, "lowest_mixture_of_other_formulas": [{"formula": "TaRh2", "space_group": "I4_1/amd", "share_of_atoms": 0.675, "formation_energy_eV_per_atom": -0.633, "structure_is_from": "our own calculations"}, {"formula": "Sr6Rh", "space_group": "Pnma", "share_of_atoms": 0.292, "formation_energy_eV_per_atom": -0.149, "structure_is_from": "Alexandria"}, {"formula": "Ta3Rh", "space_group": "Pm-3n", "share_of_atoms": 0.033, "formation_energy_eV_per_atom": -0.364, "structure_is_by_analogy": true}], "energy_above_that_mixture_meV_per_atom": 97}, "structure": {"cell": {"a": 3.196, "c": 7.633}, "sites": [["Sr", "1a", 0, 0, 0], ["Ta", "1b", 0, 0, 0.5], ["Rh", "2h", 0.5, 0.5, 0.312]], "relaxed_in": "r²SCAN", "before_relaxation": {"source": "a calculated one from the Alexandria database", "space_group": "P4/mmm", "cell": {"a": 3.224, "c": 7.651}, "sites": [["Sr", "1a", 0, 0, 0], ["Ta", "1b", 0, 0, 0.5], ["Rh", "2h", 0.5, 0.5, 0.3104]]}}, "notes_on_the_results": {"notes": ["The formation energy is relative to fcc Sr (ferromagnetic in r²SCAN, unlike the real metal; the moments lower that metal by about 8 meV per Sr atom), bcc Ta and fcc Rh.", "No lower state came from starting with parallel or opposed spins."]}, "run_times": {"relaxation_and_ground_state": ["The learned potential PET-MAD, first guess at the structure, which DFT may not use (4 atoms): 9 s on 4 vCPUs (AMD EPYC).", "r²SCAN single point, 17 runs: from 7 s (4 atoms, 100 k-points, spin-polarised) to 15 s (8 atoms, 256 k-points, spin-polarised, light settings) on 4 vCPUs (Intel Xeon), summing to 3.4 min.", "r²SCAN relaxation (4 atoms, 486 k-points, 4 steps): 8 s on 4 vCPUs (Intel Xeon).", "r²SCAN relaxation (4 atoms, 2,700 k-points, 4 steps): 11 s on 16 vCPUs (Intel Xeon).", "r²SCAN single point with band energies (4 atoms, 576 k-points, bands at 270 k-points): 18 s on 4 vCPUs (Intel Xeon).", "r²SCAN single point with density of states (4 atoms, 2,000 k-points): 21 s on 4 vCPUs (Intel Xeon).", "r²SCAN+SOC single point with density of states (4 atoms, 2,000 k-points): 14 s on 16 vCPUs (Intel Xeon).", "Together these used 24 vCPU-minutes."]}}